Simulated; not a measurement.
{"formula": "V2OF7", "space_group": "Cm", "property": "lattice thermal conductivity", "of": {"temperature_K": 300}, "method": {"name": "harmonic phonons by finite displacements in r²SCAN+U+rVV10", "program": "Our DFT code for the forces and phonopy 4.13 for the interpolation, with our own scripts for the force constants and sums", "known_error": "In our tests of r²SCAN, 11 of 136 crystals with a measured structure had an imaginary mode, and in 7 crystals whose lowest mode was at 20i to 73i cm⁻¹, VASP's lay within 9 cm⁻¹ of it."}, "notes": ["Wavevectors q are in the reciprocal axes of the conventional cell.", "The remaining notes are on the crystal's structure and ground state.", "In our tests on five chlorides and bromides, the gap in r²SCAN with a U was up to 1.5 eV too narrow. We have tested no fluoride, whose gap may be several eV too narrow.", "r²SCAN+U+rVV10 can choose the wrong magnetic order, or give one to a crystal that really has none.", "A U can give moments to a compound with one d electron that really has none, as it does the metal SrVO₃, and VO₂, whose ions really pair."], "caution": "Some of these results are doubtful; see the notes after them.", "structure": {"cell": {"a": 9.655, "b": 5.97, "c": 6.713, "beta": 133.16}, "sites": [["V", "2a", 0, 0, 0], ["V", "2a", 0.0295, 0, 0.5396], ["O", "2a", 0.2203, 0, 0.8459], ["F", "2a", 0.1388, 0, 0.3848], ["F", "2a", 0.7896, 0, 0.9306], ["F", "2a", 0.8692, 0, 0.6156], ["F", "4b", 0.0725, 0.269, 0.0251], ["F", "4b", 0.4554, 0.2282, 0.4212]], "relaxed_in": "r²SCAN+U+rVV10 (U = 1 eV on V)", "starting_structure": "a calculated one from the Alexandria database"}, "values": {"conductivity_W_per_m_K": null}, "ground_state": {"method": "r²SCAN+U+rVV10", "program": "our DFT code", "energy_above_hull_meV_per_atom": 66, "magnetic_order": "ferromagnetic", "kind_of_order_is_decided_in_this_method": false}, "notes_on_the_results": {"notes": ["No conductivity was calculated, since the Boltzmann equation needs every phonon to be real.", "There are imaginary modes at 2 of the 6 wavevectors that were calculated. The lowest calculated mode is 22i cm⁻¹ at the zone-boundary point q = (1, 0, 0). It has 99% of its kinetic energy on F. F moves furthest. So the crystal would probably distort at 0 K, unless zero-point motion prevents it. Heat can make such a structure stable, which harmonic phonons can't show.", "The remaining notes are on the crystal's structure and ground state.", "Another structure of this formula, one from the Materials Project in space group Pc, lies 47 meV per atom below the crystal.", "The magnetic order is undecided, since the lowest states are too close to rank with confidence.", "The gap depends on the order: in r²SCAN+U+rVV10 and on the same k-points, another state, with opposed spins and no net moment, has a gap that is 0.11 eV wider."]}, "run_times": {"this_property": ["Our DFT code, r²SCAN+U+rVV10 single point, 153 runs (spin-polarised): from 11 s (10 atoms, 192 k-points) to 96 s (20 atoms, 96 k-points) on 16 vCPUs, summing to 99 min.", "Our DFT code, PBEsol+U single point, 4 runs (10 atoms, spin-polarised): from 4 s (3×3×3 k-mesh, light settings) to 6 s (4×4×4 k-mesh) on 4 vCPUs (AMD EPYC), summing to 20 s.", "Our DFT code, PBEsol+U search for the lowest filling of the orbitals, 2 runs (10 atoms, spin-polarised, light settings): 3 s (16 k-points) and 13 s (3×3×3 k-mesh) on 4 vCPUs (AMD EPYC).", "Our DFT code, PBEsol+U relaxation, 2 runs (10 atoms, spin-polarised): 8 s (48 k-points, 2 steps) and 36 s (4×4×4 k-mesh, 16 steps) on 4 vCPUs (AMD EPYC).", "Our DFT code, PBEsol+U relaxation (10 atoms, 192 k-points, spin-polarised, 2 steps): 15 s on 16 vCPUs (Intel Xeon).", "Our DFT code, PBEsol+U single point with band energies (10 atoms, 192 k-points, bands at 119 k-points, spin-polarised): 31 s on 16 vCPUs (Intel Xeon).", "Our DFT code, PBEsol+U single point with band energies (10 atoms, 192 k-points, bands at 24 k-points, spin-polarised): 25 s on 4 vCPUs (Intel Xeon).", "Our DFT code, PBEsol+U DFPT permittivity and Born charges with their ground state (10 atoms, 84 k-points, further k-points of its own for the field's response, spin-polarised): 28 s on 16 vCPUs (Intel Xeon).", "phonopy, phonon spectrum and thermal properties from given force constants (10 atoms): 6 s on 4 vCPUs (Intel Xeon).", "phonopy, phonon density of states from given force constants (10 atoms): 3 s on 4 vCPUs (Intel Xeon).", "Together these used 27 vCPU-hours."]}}